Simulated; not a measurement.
{"formula": "Sc4ZnGa", "space_group": "C2/m", "property": "relaxed structure and formation energy", "method": {"name": "r²SCAN", "program": "dft", "known_error": "On alloys and other crystals with few anions or none in our tests, it missed measured formation enthalpies by 0.05 eV per atom and volumes by 1.5% on average. Its competing phases and elements may have used any of our builds. Put on one zero, their energies agreed within 0.13 meV per atom in nine of ten, but about one magnetic run in fifty ended in another state."}, "notes": ["A learned potential took the relaxation's first steps, and DFT finished it. No distortion of lower symmetry was looked for, except any that an order of spins or orbitals brings, so the crystal may be unstable against one.", "The hull is built from a list of measured and predicted phases of these elements, in the same method. Most of those were relaxed by a learned potential and then loosely by DFT, which in a few left the potential's cell as it was.", "In our tests the cohesive energies of 22 transition metals missed by 0.4 eV per atom on average, and a compound carries its elements' errors in proportion.", "The states at the Fermi level are averaged over about 0.1 eV.", "A label such as Sc1 counts that element's sites, in the structure's order.", "The formation energy is relative to hcp Sc (ferromagnetic in r²SCAN, unlike the real metal; the moments lower that metal by about 40 meV per Sc atom), hcp Zn and α-Ga.", "r²SCAN can give a metal moments that are too large, or that the real one lacks, and can choose the wrong order."], "caution": "Some of these results are doubtful; see the notes after them.", "structure": {"cell": {"a": 11.662, "b": 3.34, "c": 6.691, "beta": 106.66}, "sites": [["Sc", "4i", 0.3487, 0, 0.677], ["Sc", "4i", 0.3497, 0, 0.1721], ["Zn", "2a", 0, 0, 0], ["Ga", "2c", 0, 0, 0.5]], "relaxed_in": "r²SCAN", "before_relaxation": {"source": "a calculated one from the Alexandria database", "space_group": "C2/m", "cell": {"a": 12.398, "b": 3.239, "c": 6.478, "beta": 105.16}, "sites": [["Sc", "4i", 0.3485, 0, 0.6743], ["Sc", "4i", 0.3494, 0, 0.1747], ["Zn", "2a", 0, 0, 0], ["Ga", "2c", 0, 0, 0.5]]}}, "values": {"formation_energy_eV_per_atom": -0.361, "energy_above_hull_meV_per_atom": 58, "cohesive_energy_eV_per_atom": 3.76, "band_gap_eV": 0.0, "states_at_fermi_level_per_eV_per_atom": 0.51, "unenhanced_sommerfeld_coefficient_mJ_per_K2_per_mol_of_atoms": 1.2, "density_g_per_cm3": 4.19, "volume_Å3_per_atom": 20.8, "magnetic_order": "antiferromagnetic", "kind_of_order_is_decided_in_this_method": true, "net_moment_μB_per_formula_unit": 0.0, "dimensions_of_bonding": 3, "is_polar": false, "nearest_neighbours_Å": {"Sc–Zn": 2.89, "Sc–Ga": 2.91}, "neighbours": {"Sc1": "2 Zn at 2.90 Å, 2 Ga at 2.92 Å and 9 Sc at 3.24 to 3.38 Å", "Sc2": "2 Zn at 2.89 Å, 2 Ga at 2.91 Å and 9 Sc at 3.23 to 3.38 Å", "Zn": "8 Sc (4 at 2.89 and 4 at 2.90 Å), 2 Zn at 3.34 Å and 2 Ga at 3.35 Å", "Ga": "8 Sc (4 at 2.91 and 4 at 2.92 Å), 2 Ga at 3.34 Å and 2 Zn at 3.35 Å"}, "lowest_mixture_of_other_formulas": [{"formula": "Sc2Ga", "space_group": "P6_3/mmc", "share_of_atoms": 0.5, "formation_energy_eV_per_atom": -0.543, "structure_is_by_analogy": true}, {"formula": "Sc2Zn", "space_group": "Pnma", "share_of_atoms": 0.5, "formation_energy_eV_per_atom": -0.295, "structure_is_from": "OQMD"}], "energy_above_that_mixture_meV_per_atom": 58}, "notes_on_the_results": {"notes": ["Another structure of this formula, one built by analogy with a form of Sc₄TcGa, in space group P2_1/m, lies 53 meV per atom below the crystal. That structure has a formation energy of −0.414 eV per atom and 20.5 Å³ per atom, and is listed with 12 atoms in its primitive cell. On its own mesh of k-points, that structure's gap is zero in r²SCAN."]}, "run_times": {"relaxation_and_ground_state": ["The learned potential PET-MAD, first guess at the structure, which DFT may not use (6 atoms): 14 s on 4 vCPUs (Intel Xeon).", "r²SCAN single point, 9 runs (6 atoms): from 13 s to 87 s (both of those: 288 k-points, spin-polarised, light settings) on 4 vCPUs, summing to 4.9 min.", "r²SCAN single point, 22 runs (spin-polarised): from 9 s (12 atoms, 144 k-points, light settings) to 41 s (6 atoms, 864 k-points) on 16 vCPUs, summing to 6.9 min.", "r²SCAN relaxation, 2 runs (spin-polarised): 26 s (6 atoms, 288 k-points, 7 steps) and 29 s (12 atoms, 144 k-points, 5 steps) on 16 vCPUs (Intel Xeon).", "r²SCAN single point with band energies (12 atoms, 432 k-points, bands at 255 k-points, spin-polarised): 48 s on 16 vCPUs (Intel Xeon).", "Together these used 2.6 vCPU-hours."]}}